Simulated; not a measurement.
{"property": "capture of carriers at a defect's level", "host": "monoclinic HfO₂", "formula": "HfO2", "space_group": "P2_1/c", "defect": "Sr on a site of Hf next to Y on a site of Hf", "symbol": "Sr_Hf–Y_Hf", "level": "(-2/-3)", "method": "Every value is calculated by DFT, and not measured, in our plane-wave PAW DFT code. Each is under its method's name: the screened hybrid HSE06; DD-r²SCAN, which is r²SCAN with a share of 1/ε∞ = 0.22 of unscreened exact exchange; the middle-range hybrid HISS; or plain r²SCAN, whose gap is too narrow. The cell has 144 sites, on r²SCAN's lattice, with one mean-value k-point and smooth cutoffs centred on 510 eV (HSE06 and HISS) and 540 eV (DD-r²SCAN and r²SCAN). Each charge's start came from a search of many sites, shapes and spins in r²SCAN and HSE06, on an earlier build. HSE06 relaxed those starts. To find two states that a downhill path joins, one charge's structure is then given the other charge and relaxed. Each method relaxed both states at those spins, and followed each along the line through the minima, with closed shells kept unpolarised. Lower electronic states were searched for at both minima's structures, and not at the other points. The points take a looser SCF tolerance than the default, which moved a test's energy by under 0.2 meV. Where the carrier leaves its orbital on the defect, the difference of the two curves is extended as a straight line. Levels have Kumagai and Oba's correction (Phys. Rev. B 89, 195205), and count from that method's own band edges. The ions beyond the cell are added, as a second vibration that a point charge displaces, to the relaxation energies, Huang–Rhys factors, light, barriers and cross-sections. Cross-sections follow Alkauskas, Yan and Van de Walle (Phys. Rev. B 90, 075202), on each method's anharmonic curves. All take HSE06's electron–phonon coupling with the bands within 26 meV of the edge, uncorrected for the cell's charge, and a point charge's Sommerfeld factor at HSE06's harmonic mean mass. That analysis is by our own code. There is no spin–orbit coupling, dispersion term, vibrational entropy or narrowing of the gap by vibrations.", "lab_check": {"result": "This kind missed most of the marks that were set before it was compared with measurements. Only its levels passed. The figures are HSE06's, mostly for Si, Ge and GaN, and no gate oxide or silicon nitride was checked.", "levels": "Passed in HSE06 and DD-r²SCAN, and missed in the other two. 55 of 57 were found, and missed by 0.13 eV on average (10% of the gap), and by up to 0.67. DD-r²SCAN's missed by 0.13, HISS's by 0.18 and r²SCAN's by 0.28. Differences within a host missed by 0.14 eV, which is 90% of their mean size, though those over 0.2 eV had the right sign in 93% of pairs. The only three in oxides (Ga₂O₃ and ZnO) were all about 0.4 eV too shallow (34 to 71% of their depth). HSE06's gaps of GaN and AlN are 8% too narrow, and the other hybrids' 5 to 16% too wide. Oxides' gaps may be further off.", "relaxation_energies": "Missed. 20 were too large by 0.17 eV on average (53% of the measured mean), as an offset and not a factor, and the other hybrids' were larger still. In GaN about 0.07 eV of that comes from how the measured ones are defined. Changes within a host were good to 28%, and those over 0.1 eV had the right sign in 96% of pairs. Ten phonon energies were 37% too low, largely as they leave out the ions beyond the cell.", "light": "Missed. All 16 energies were too low, by 0.45 eV on average (17%; DD-r²SCAN's missed by 12% and HISS's by 11%) and by up to 1.3 in ZnO, though changes over 0.2 eV within a host all had the right sign. Ten widths in GaN were within 11% on average, but their order was unreliable.", "cross_sections": "Missed badly. 30 of 44 got a value. The 16 that release under three times their relaxation energy were off by a median factor of 10, and by up to 10⁵. The other 14 were off by a median factor of about 6,000, and by up to 10¹⁰ or more, nearly all too low, as were all 7 at attractive centres.", "barriers": "Missed. The cross-sections' own had a value for only 11, which missed by 0.02 eV on average, or as much as their size. Of the 16 classical barriers on the curves, 8 were under 0.1 eV, and the rest were 0.12 to 2.3 eV. So a high barrier or a small cross-section here doesn't show that the real capture is slow."}, "known_error": "A random sample, of 69 levels of 25 defects, was repeated in HSE06 in a cell about twice as large, at one k-point. In gaps over 2 eV the levels moved by 0.3% of the gap on average, the relaxation energies by 1.5% of their mean and the barriers by 5% of theirs. In narrower gaps those were 1.3%, 7% and 27%, the last mostly in a few cases. Cross-sections typically moved under twofold, but at worst by over 10⁵ (in Ge). By the later, fuller set of those repeats, about one in nine distances between the minima, and one in seven Huang–Rhys factors, moved by 10% or more. Searching 26 crossings in all coordinates changed their barriers by about 20% of their mean, and lowered 5 by over 0.1 eV. In a small cell, VASP's HSE06 repeated 172 sums of the two relaxation energies to 0.3% of their mean in the wider gaps, and to 0.5% in the narrower. In one more it ended in another electronic state, and was 55% higher. A barrier that rests on an extended curve is rough. Searching 61 defects again, with three times the random moves, found a lower state at 7 of their 183 stable charges (4%).", "definitions": "Q is the mass-weighted distance along the straight line from the higher charge's minimum (x = 0) to the lower's (x = 1). A charge's relaxation energy is its energy at the other's structure above its own minimum. Its phonon energy is from the cell's curvature along Q about that minimum, and its Huang–Rhys factor counts the phonons in its relaxation. A barrier on the curves is the least classical energy at which the two states meet, with the carrier at its band's edge. Tunnelling or a crossing off the line can make a real activation energy far lower, and a repulsive centre's field adds to it. Marcus's is (released − λ)²/4λ, for the mean relaxation energy λ, where the two are within twofold. A capture is inverted if it releases more than the final charge's relaxation energy. Light's energies are vertical ones, between the level and that band's edge. They're given where they lie in the gap and both charges keep the carrier on the defect, and don't show that it glows. A width is at half height, for a Gaussian. It takes one vibration along the line for all those in the cell, and so is narrower than they would give wherever soft and stiff ones both take part. A cross-section is for direct capture by many phonons alone, into one final structure, and is the coefficient over √(3kT/m), with the density-of-states mass. It leaves out capture through excited or hydrogen-like states, other vibrations, Auger capture and light, so a real one can be far larger. The carrier is taken to be in its band, though many oxides trap holes by themselves. A host's atom between the sites, with an empty site beside it, has sometimes just swung aside by about 1 Å, with its bonds whole. A small v is a vacancy.", "notes_with_values_in_HSE06_unless_they_name_another_method": ["In this host HSE06 traps a hole with no defect, about 0.11 eV from its band's edge. So a defect binds one only by as much as its level is deeper than that.", "Some of these results are doubtful; see the notes after them."], "band_gap_eV": {"HSE06": 5.72, "DD-r²SCAN": 6.58, "HISS": 6.58, "r²SCAN": 4.59}, "level_above_valence_band_eV": {"HSE06": 1.26, "DD-r²SCAN": 1.71, "HISS": 1.73, "r²SCAN": 0.59}, "distance_between_the_minima_u½Å": {"HSE06": 3.61, "DD-r²SCAN": 3.6, "HISS": 3.55, "r²SCAN": 3.42}, "longest_move_of_an_atom_Å": {"HSE06": 0.26, "DD-r²SCAN": 0.27, "HISS": 0.27, "r²SCAN": 0.24}, "part_of_each_relaxation_energy_from_ions_beyond_the_cell_eV": 0.28, "states": [{"charge": -2, "net_spin_μB": 1, "structure_in_HSE06": "One Sr lies on a 7-fold site of Hf, with 7 O at 2.27 to 2.48 Å. One Y lies on a 7-fold site of Hf, with 7 O at 2.16 to 2.38 Å. Those two atoms are 3.95 Å apart.", "relaxation_is_a_rough_one_from_an_extended_curve_in": "HSE06, DD-r²SCAN and r²SCAN", "relaxation_energy_eV": {"HSE06": 1.26, "DD-r²SCAN": 1.37, "HISS": 1.44, "r²SCAN": 0.89}, "phonon_energy_meV": {"HSE06": 28, "DD-r²SCAN": 29, "HISS": 30, "r²SCAN": 24}, "Huang_Rhys_factor": {"HSE06": 39.0, "DD-r²SCAN": 41.0, "HISS": 42.0, "r²SCAN": 29.0}}, {"charge": -3, "net_spin_μB": 0, "structure_in_HSE06": "One Sr lies on a 7-fold site of Hf, with 7 O at 2.27 to 2.45 Å. One Y lies on a 7-fold site of Hf, with 7 O at 2.16 to 2.38 Å. Those two atoms are 3.97 Å apart.", "relaxation_energy_eV": {"HSE06": 1.64, "DD-r²SCAN": 1.69, "HISS": 1.76, "r²SCAN": 1.4}, "phonon_energy_meV": {"HSE06": 29, "DD-r²SCAN": 29, "HISS": 30, "r²SCAN": 28}, "Huang_Rhys_factor": {"HSE06": 51.0, "DD-r²SCAN": 52.0, "HISS": 52.0, "r²SCAN": 44.0}}], "electron_capture": {"reaction": "Sr_Hf–Y_Hf(-2) + e⁻ → Sr_Hf–Y_Hf(-3)", "centre": "repulsive", "energy_released_eV": {"HSE06": 4.46, "DD-r²SCAN": 4.87, "HISS": 4.85, "r²SCAN": 3.99}, "Marcus's_barrier_eV": {"HSE06": 1.56, "DD-r²SCAN": 1.82, "HISS": 1.65, "r²SCAN": 1.78}, "emitted_light_eV": {"HSE06": 2.82, "DD-r²SCAN": 3.18, "HISS": 3.09, "r²SCAN": 2.59}, "its_width_at_0_K_eV": {"HSE06": 0.62, "DD-r²SCAN": 0.63, "HISS": 0.65, "r²SCAN": 0.59}, "absorbed_light_that_frees_the_carrier_eV": {"HISS": 6.29}, "direct_multiphonon_cross_section_at_300_K_cm²": {"HSE06": "under 1e-24", "DD-r²SCAN": "under 1e-24", "HISS": "under 1e-24", "r²SCAN": "under 1e-24"}, "in_HSE06": {"coupling_eV_per_u½Å": 0.02, "coupling_taken_at": "Sr_Hf–Y_Hf(-2)", "Sommerfeld_factor_at_300_K": 0.00016}}, "hole_capture": {"reaction": "Sr_Hf–Y_Hf(-3) + h⁺ → Sr_Hf–Y_Hf(-2)", "centre": "attractive", "energy_released_eV": {"HSE06": 1.26, "DD-r²SCAN": 1.71, "HISS": 1.73, "r²SCAN": 0.59}, "barrier_rests_on_an_extended_curve_in": "HSE06, DD-r²SCAN, HISS and r²SCAN", "barrier_on_the_curves_eV": {"HSE06": 0.0, "DD-r²SCAN": 0.02, "HISS": 0.02, "r²SCAN": 0.03}, "Marcus's_barrier_eV": {"HSE06": 0.01, "DD-r²SCAN": 0.01, "HISS": 0.0, "r²SCAN": 0.07}, "emitted_light_eV": {"HISS": 0.28}, "absorbed_light_that_frees_the_carrier_eV": {"HSE06": 2.9, "DD-r²SCAN": 3.4, "HISS": 3.48, "r²SCAN": 1.99}, "doubts_on_the_cross_section": "A value over 1.4e-14 cm² passes what s-wave scattering allows at 300 K, so it only shows that the capture is very fast.", "direct_multiphonon_cross_section_at_300_K_cm²": {"HSE06": 2.3e-13, "DD-r²SCAN": 1.2e-13, "HISS": 1.4e-13, "r²SCAN": 8.6e-14}, "its_range_among_the_hybrids_in_decades": 0.3, "in_HSE06": {"coupling_eV_per_u½Å": 0.01, "coupling_taken_at": "Sr_Hf–Y_Hf(-2)", "Sommerfeld_factor_at_300_K": 45.0, "coefficient_at_300_K_cm³_per_s": 1.5e-06, "cross_section_cm²": {"150 K": 5.3e-13, "450 K": 1.3e-13}, "its_activation_energy_near_300_K_eV": -0.03}}, "agreement_between_methods": {"the_level_lies": {"in the gap's lower half": "HSE06, DD-r²SCAN, HISS and r²SCAN"}, "the_lower_barrier_on_the_curves_is": {"the hole's": "HSE06, DD-r²SCAN, HISS and r²SCAN"}, "the_electron's_capture_is": {"inverted": "HSE06, DD-r²SCAN, HISS and r²SCAN"}, "the_hole's_capture_is": {"inverted": "HSE06, DD-r²SCAN and HISS", "not inverted": "r²SCAN"}, "range_of_λ_among_the_hybrids_as_percent_of_its_mean": 10}, "atoms_in_HSE06": {"orbital_that_takes_the_carrier": "By Löwdin's projections at x = 0.5 and one k-point, which can make like atoms differ, it has 48% on O9 (mostly p) and 32% on O13 (mostly p), and 8% on the half of the atoms that is furthest from the defect.", "bonds_and_near_distances_that_change_most_Å_from_-2_to_-3": ["O9–O13 2.09 → 2.43", "Hf2–O15 2.109 → 2.250", "O13–Hf3 2.181 → 2.070", "O9–Sr1 2.367 → 2.265", "Hf2–O9 2.029 → 1.935", "Hf1–O14 2.069 → 2.155", "O9–Hf1 2.111 → 2.035"], "columns": "atom | place at x = 0, in Å from the defect's middle | move to x = 1, in Å | moments at x = 0 and 1, in μB | Bader charges likewise", "nearest_atoms": ["Sr1 | 0.27 -1.44 -1.32 | -0.08 -0.04 0.00 | 0.03 0.00 | 1.59 1.58", "Y1 | -0.27 1.44 1.32 | 0.00 0.00 0.00 | 0.00 0.00 | 2.25 2.25", "O1 | 0.94 3.07 0.57 | 0.00 -0.01 0.00 | 0.00 0.00 | -1.37 -1.37", "O2 | -1.13 0.06 -0.12 | -0.02 0.00 0.01 | 0.00 0.00 | -1.40 -1.40", "O3 | 1.60 0.38 1.62 | -0.02 0.00 0.03 | 0.00 0.00 | -1.38 -1.37", "O4 | 1.39 -3.28 -2.04 | -0.01 -0.01 -0.01 | 0.00 0.00 | -1.35 -1.34", "O5 | 0.51 2.13 3.34 | 0.00 0.01 0.00 | 0.00 0.00 | -1.37 -1.37", "O6 | -1.91 2.63 2.37 | 0.00 0.00 0.00 | 0.00 0.00 | -1.42 -1.42", "O7 | -0.60 0.06 -2.87 | -0.01 0.00 0.00 | 0.00 0.00 | -1.40 -1.40", "O8 | -1.42 -0.16 2.56 | -0.01 0.00 0.01 | 0.00 0.00 | -1.41 -1.41", "O9 | 2.41 -0.52 -0.94 | -0.25 0.07 0.01 | 0.54 0.00 | -1.02 -1.35", "O10 | -1.45 2.60 -0.38 | 0.00 0.01 0.00 | 0.00 0.00 | -1.41 -1.41", "O11 | 0.98 -2.21 0.83 | 0.00 -0.02 -0.01 | 0.00 0.00 | -1.35 -1.36", "O12 | -1.02 -2.67 -3.03 | -0.03 -0.02 -0.03 | 0.00 0.00 | -1.40 -1.41", "Hf1 | 2.67 -1.20 1.04 | -0.01 0.07 -0.12 | 0.00 0.00 | 2.73 2.74", "Hf2 | 3.13 1.17 -1.82 | -0.03 -0.12 0.10 | 0.00 0.00 | 2.75 2.74", "O13 | 4.25 -0.05 -0.07 | 0.13 0.05 0.01 | 0.37 0.00 | -1.18 -1.41", "O14 | 3.33 -2.64 2.37 | 0.00 0.02 -0.04 | 0.00 0.00 | -1.41 -1.42", "Hf3 | 4.86 1.49 1.35 | 0.02 -0.03 -0.02 | 0.02 0.00 | 2.76 2.76", "O15 | 4.18 2.61 -2.94 | 0.01 0.00 0.02 | 0.00 0.00 | -1.41 -1.42"]}, "curves_in_HSE06": {"columns": "x | Q in u½Å | the cell's energy in eV above its own minimum, of Sr_Hf–Y_Hf(-2) | of Sr_Hf–Y_Hf(-3). Brackets mark a point that the curve leaves out, as one charge's electrons are changing their state there or before it, and a dash one that wasn't obtained.", "points": ["-1.34 | -4.83 | 2.614 | (7.968)", "-1.01 | -3.63 | 1.417 | 5.865", "-0.68 | -2.46 | 0.618 | 4.035", "-0.35 | -1.28 | 0.159 | 2.556", "0.00 | 0.00 | 0.000 | 1.360", "0.25 | 0.90 | 0.071 | 0.751", "0.50 | 1.81 | 0.271 | 0.328", "0.75 | 2.71 | 0.568 | 0.081", "1.00 | 3.61 | (0.729) | 0.000", "1.33 | 4.79 | (0.866) | 0.135", "1.69 | 6.11 | (1.314) | 0.595", "2.07 | 7.46 | (2.098) | 1.398", "2.46 | 8.88 | (3.276) | 2.600"]}, "host_crystal": {"primitive_cell_Å": ["5.1136 0.0000 -0.0068", "0.0000 5.1816 0.0000", "-0.8647 0.0000 5.2237"], "supercell_matrix": [[-1, 2, -1], [1, 2, 1], [2, -1, -1]], "nearest_image_Å": 12.4, "means_over_directions_in_r²SCAN": {"optical_permittivity": 4.55, "static_permittivity": 17.6, "mean_longitudinal_optical_phonon_meV": 83}, "masses_of_one_band_and_valley_in_HSE06": {"electron": {"density_of_states": 1.6, "harmonic_mean": 1.3}, "hole": {"density_of_states": 3.1, "harmonic_mean": 2.7}}}, "notes_on_the_results": {"notes_with_values_in_HSE06_unless_they_name_another_method": ["Sr_Hf–Y_Hf(-2) is never the lowest charge (a negative U), by at least 0.44 eV: -1 and -3 are equal at 1.63 eV from the valence band's edge.", "This Sr_Hf–Y_Hf(-3) lies 0.07 eV above the lowest that was found at that charge, and so is metastable. The level between the two charges' lowest states is at 1.19 eV from the valence band's edge.", "In the search for starts this pair at -2 and -3 lay above its separated parts at every Fermi level, so there it isn't bound, and would last only while they can't move."]}, "run_times": ["HSE06 relaxation and search for lower electronic states in our DFT code, 4 runs (144 atoms): 30 to 60 s each on one H100.", "HSE06 in our DFT code: both charges' relaxations, the points of both curves, and the searches for lower electronic states (144 atoms): 248 s on one H100.", "HSE06 relaxation of the perfect supercell, and band edges in the primitive cell, in our DFT code (144 atoms): 19 s on one H200.", "HSE06 electron–phonon couplings with the band edges in our DFT code (144 atoms): 164 s on one H100.", "DD-r²SCAN in our DFT code: both charges' relaxations, the points of both curves, and the searches for lower electronic states (144 atoms): 323 s on one H100.", "DD-r²SCAN relaxation of the perfect supercell, and band edges in the primitive cell, in our DFT code (144 atoms): 17 s on one H200.", "HISS in our DFT code: both charges' relaxations, the points of both curves, and the searches for lower electronic states (144 atoms): 294 s on one H100.", "HISS relaxation of the perfect supercell, and band edges in the primitive cell, in our DFT code (144 atoms): 49 s on one H200.", "r²SCAN in our DFT code: both charges' relaxations, the points of both curves, and the searches for lower electronic states (144 atoms): 1,281 s on 32 vCPUs (Intel Xeon 6975P-C).", "r²SCAN relaxation of the perfect supercell, and band edges in the primitive cell, in our DFT code (144 atoms): 20 s on 32 vCPUs (AMD EPYC)."]}